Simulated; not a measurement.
{"formula": "Na2Ag3OsO6", "space_group": "C2/m", "property": "orbital make-up of the electronic states", "method": {"name": "r²SCAN, with Löwdin's projections of the states", "program": "our DFT code", "known_error": "In our tests on 61 crystals, our DFT code and VASP agreed within 0.05 eV on a centre and 1 point on a share nine times in ten, but another choice of orbitals often changes a share by 10 to 60% of itself, and typically moves a centre by 0.1 eV, or by 0.3 for an early metal's d and 0.7 for a metal's p."}, "notes": ["Our DFT code projects the states on free atoms' orbitals, made orthogonal by Löwdin's method, and our own script averages over energy, so counts and shares are approximate.", "A shell's centre is the mean energy of the middle 80% of its filled states, over all its element's atoms, and its marks are the means around their 10% and 90% points. Its count includes its share of the bonds, so a formally empty shell has one too.", "What a shell has below the lowest energy that is counted, as in the 2s bands of N, O and F, is left out, so its count can be short.", "Energies are from the valence-band top, and states are counted down to −12 eV. A shell may have gaps between its marks, so its centre is a mean and needn't be a level. Weight in a distant band can pull a mark far out, and the centre too.", "The shares of the highest filled and the lowest empty state are means over any states that are degenerate with them. Those within 0.3 eV can differ, since a flatter band nearby can outweigh that state.", "The rest of the states lies in shells that aren't named, such as most elements' outer s, or in no orbital, as between the atoms. Most metals' empty p shells aren't projected on, so their neighbours' counts and shares take in part of that weight.", "These states are calculated without spin–orbit coupling, which would split Os 5d, and could mix or swap the make-up of the band edges.", "The remaining notes are on the crystal's structure and ground state.", "With spin–orbit coupling a gap in r²SCAN is usually too narrow, so it needn't be nearer the real one than the gap without.", "The magnetic orders were compared without spin–orbit coupling, which is strong on Os, and can change which is lowest.", "r²SCAN can choose the wrong magnetic order, or give one to a crystal that really has none."], "caution": "The crystal's structure or ground state is in some doubt; see the notes after the results.", "structure": {"cell": {"a": 5.62, "b": 9.691, "c": 6.525, "beta": 107.83}, "sites": [["Na", "4g", 0, 0.1665, 0], ["Ag", "2c", 0, 0, 0.5], ["Ag", "4h", 0, 0.349, 0.5], ["Os", "2b", 0, 0.5, 0], ["O", "4i", 0.1642, 0, 0.8281], ["O", "8j", 0.0769, 0.361, 0.8288]], "relaxed_in": "r²SCAN", "starting_structure": "a calculated one from the Alexandria database"}, "values": {"filled_shells": {"Ag 4d": {"electrons_per_atom": 9.7, "centre_eV": -3.61, "lower_mark_eV": -5.0, "upper_mark_eV": -1.8}, "Os 5d": {"electrons_per_atom": 4.8, "centre_eV": -6.09, "lower_mark_eV": -7.5, "upper_mark_eV": -1.7}, "O 2p": {"electrons_per_atom": 4.9, "centre_eV": -3.64, "lower_mark_eV": -6.9, "upper_mark_eV": -1.3}}, "shares_within_0.3_eV_of_the_valence_band_top_percent": {"O 2p": 38, "Os 5d": 38, "Ag 4d": 6, "the rest": 18}, "shares_within_0.3_eV_of_the_conduction_band_bottom_percent": {"Os 5d": 41, "O 2p": 38, "Ag 4d": 4, "the rest": 17}, "shares_of_the_highest_filled_state_percent": {"O 2p": 42, "Os 5d": 39, "Ag 4d": 3, "the rest": 16}, "shares_of_the_lowest_empty_state_percent": {"Os 5d": 39, "O 2p": 33, "Ag 4d": 5, "the rest": 22}}, "ground_state": {"method": "r²SCAN", "program": "our DFT code", "energy_above_hull_meV_per_atom": 10, "magnetic_order": "antiferromagnetic"}, "notes_on_the_results": {"notes": ["The remaining notes are on the crystal's structure and ground state.", "Without a U, the gap in r²SCAN of a compound with moments on an open d shell can be several times too narrow."]}, "run_times": {"this_property": ["Our DFT code, r²SCAN single point with density of states (24 atoms, 96 k-points, 640-point k-mesh for the density of states, spin-polarised): 2.5 min on 16 vCPUs (Intel Xeon)."]}}